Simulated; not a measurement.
{"formula": "Ni9CuSi2", "space_group": "P4/mmm", "property": "magnetic ground state among collinear orders", "method": {"name": "r²SCAN", "program": "dft", "known_error": "On metals of V to Ni other than oxides and halides in our tests, it told rightly whether a magnet has a net moment or is an antiferromagnet in 82 of 96, made strong magnets' net moments 14% too large on average, and gave moments to 13 of 22 that have no magnetic order. Its competing phases and elements may have used any of our builds. Put on one zero, their energies agreed within 0.13 meV per atom in nine of ten, but about one magnetic run in fifty ended in another state."}, "notes": ["The moments are spins alone, and a site's is that within a sphere whose radius is about 0.4 of its atom's shortest bond.", "A label such as Ni1 counts that element's sites, in the structure's order.", "Moments that are too large can reverse the polarisation's sign, as they do in iron.", "In our tests r²SCAN made most magnetic metals' net moments too large, a few by over half. A weak moment can be several times too large, and even a large one may not be real."], "caution": "Some of these results are doubtful; see the notes after them.", "values": {"magnetic_order": "ferromagnetic", "kind_of_order_is_decided_in_this_method": true, "net_moment_μB_per_formula_unit": 2.9, "magnetisation_T": 0.27, "site_moments_μB": {"Ni1": 0.64, "Ni2": 0.22, "Ni3": 0.27, "Ni4": 0.4, "Cu": 0.04}, "spin_polarisation_at_fermi_level_percent": -63, "list_of_orders": [{"order": "parallel spins", "energy_meV_per_magnetic_atom": 0}, {"order": "spins opposed in all of the Ni3–Ni3 pairs at 3.41 Å and none of the Ni1–Ni1 pairs at 3.48 Å (0.2 to 0.6 μB on only 7/9 of the Ni)", "energy_meV_per_magnetic_atom": 7.1}, {"order": "spins opposed in none of the Ni3–Ni3 pairs at 3.41 Å, half of the Ni1–Ni1 pairs at 3.48 Å and half of the Ni2–Ni2 pairs at 3.48 Å (0.2 μB on only 5/9 of the Ni)", "energy_meV_per_magnetic_atom": 38}]}, "structure": {"cell": {"a": 3.483, "c": 10.407}, "sites": [["Ni", "1a", 0, 0, 0], ["Ni", "2e", 0, 0.5, 0.5], ["Ni", "2g", 0, 0, 0.336], ["Ni", "4i", 0, 0.5, 0.1705], ["Cu", "1c", 0.5, 0.5, 0], ["Si", "2h", 0.5, 0.5, 0.3306]], "relaxed_in": "r²SCAN", "starting_structure": "a calculated one from the Alexandria database"}, "ground_state": {"method": "r²SCAN", "program": "dft", "energy_above_hull_meV_per_atom": 34}, "notes_on_the_results": {"notes": ["By their coarse meshes of k-points, the list's energies can be several meV off.", "The polarisation is averaged over about 0.1 eV, and is negative since it favours the minority spin.", "This is the lowest state found from 24 collinear starts. The list's distances and energies, per magnetic atom, are from rougher runs with fewer k-points, on the structure relaxed from parallel spins. With the full k-points, and relaxed only where that promised a gain, the best other state lies 7.6 meV per magnetic atom higher. The list leaves out further states, from +40 up. The atoms that count as magnetic here are 5/9 of the Ni."]}}